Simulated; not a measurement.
{"formula": "ScAl3N4", "space_group": "Cm", "property": "point defect", "of": {"defect": "N vacancy", "site": ["N", "2a", 0.3007, 0, 0.2941]}, "method": {"name": "HSE06 supercell at one k-point, with the atoms held where r²SCAN left them after a search in PBEsol, and corrected for its size", "program": "VASP 6.6.1, with our DFT code for the band gap and the permittivities, and pydefect 0.10.1 for the correction", "known_error": "Seven anion vacancies' levels were 0.5 eV from measured ones on average."}, "notes": ["The remaining notes are on the crystal's structure and ground state.", "The gap in r²SCAN is typically 20 to 30% too narrow, by our tests."], "caution": "Some of these results are doubtful; see the notes after them.", "values": {"host_band_gap_eV": 5.03, "stable_charges": [3, 2, 1, 0, -1, -2], "further_charges_may_be_stable": true, "transition_levels": [{"charges": "+3/+2", "above_valence_band_eV": 1.52, "below_conduction_band_eV": 3.5}, {"charges": "+2/+1", "above_valence_band_eV": 1.85, "below_conduction_band_eV": 3.17}, {"charges": "+1/0", "above_valence_band_eV": 3.96, "below_conduction_band_eV": 1.07}, {"charges": "0/-1", "above_valence_band_eV": 4.3, "below_conduction_band_eV": 0.73}, {"charges": "-1/-2", "above_valence_band_eV": 5.0, "below_conduction_band_eV": 0.03}]}, "structure": {"cell": {"a": 11.564, "b": 3.205, "c": 5.596, "beta": 118.94}, "sites": [["Sc", "2a", 0, 0, 0], ["Al", "2a", 0.2402, 0, 0.8994], ["Al", "2a", 0.4946, 0, 0.4882], ["Al", "2a", 0.7479, 0, 0.4151], ["N", "2a", 0.052, 0, 0.6956], ["N", "2a", 0.3007, 0, 0.2941], ["N", "2a", 0.5628, 0, 0.2479], ["N", "2a", 0.7946, 0, 0.7943]], "relaxed_in": "r²SCAN", "starting_structure": "an ordered model of a disordered alloy, made by putting other elements into a structure from the Materials Project or the Crystallography Open Database and relaxing it with the learned potential PET-OMat"}, "ground_state": {"method": "r²SCAN", "program": "our DFT code", "energy_above_hull_meV_per_atom": 157, "magnetic_order": "none"}, "notes_on_the_results": {"notes": ["Charges from +3 to −3 were calculated, in a supercell of 72 atoms whose images lie 9.6 Å apart. There, at one mean-value k-point, away from Γ, VASP relaxed 21 defect structures with PBEsol, and then, with r²SCAN, the best at each charge that the defect held. A relaxation stops, often at its first step in the second functional, once it is predicted to gain under 4 meV more in the first or 8 meV in the second, and that gain is counted. One that runs out of steps may have up to 50 meV left. The size correction (after Kumagai and Oba) uses a static permittivity of 9.0 to 10.9 by axis. Of three sites it is on the one that is lowest at a charge of +3, by 0.31 and 0.56 eV in PBEsol. Its other charges were started only there, and on another site its levels may differ. Of the four sites that N has, only three were calculated.", "VASP then ran HSE06 on seven of the defect's structures and on the perfect cell, with the atoms held. Those are the states that were stable in r²SCAN or might become so, and the hybrid hasn't tested any other charge. The valence-band top is the perfect cell's highest level, moved by r²SCAN's step from its k-point to the true top, and the gap of 5.0 eV is HSE06's by our DFT code.", "As the Fermi level rises through the gap, the defect's charge seems to go from +3 to +2, then +1, then 0, then −1, then −2. (+3/+2) lies 1.52 eV above the valence-band top and 3.50 eV below the conduction-band bottom. (+2/+1) lies 1.85 eV above the valence-band top and 3.17 eV below the conduction-band bottom. (+1/0) lies 3.96 eV above the valence-band top and 1.07 eV below the conduction-band bottom. (0/−1) lies 4.30 eV above the valence-band top and 0.73 eV below the conduction-band bottom. (−1/−2) lies 5.00 eV above the valence-band top and 0.03 eV below the conduction-band bottom.", "Counting from the valence-band top, the study from r²SCAN's energies, in the same gap, has (+3/+2) at 1.48 eV; (+2/+1) at 1.93 eV; (+1/0) at 3.93 eV; (0/−1) at 4.38 eV; (−1/−2) at 4.97 eV.", "At a charge of +3, its 4 nearest Al (at first 1.96 Å away) move by 0.5 to 0.8 Å outwards. At a charge of +2, with one unpaired electron and 62% of the atoms' spin on three Al and five N, its 4 nearest Al (at first 1.96 Å away) move by 0.2 to 0.8 Å outwards. At a charge of +1, its 4 nearest Al (at first 1.96 Å away) move about 0.15 Å outwards. At a charge of 0, with one unpaired electron and 54% of the atoms' spin on two Al, one Sc and two N, its 4 nearest Al (at first 1.96 Å away) move about 0.05 Å outwards. At a charge of −1, its 4 nearest Al (at first 1.96 Å away) move by under 0.05 Å on average.", "That near the conduction-band bottom, and at so high a charge, (−1/−2) may not lie in the gap at all, given the error of the correction for the cell's size.", "The study in r²SCAN has these doubts, which the hybrid hasn't tested. A separate search, for the crystal's doping limits or its neutral vacancies, which our DFT code relaxed from a learned potential's guesses, found this defect lower, with a formation energy at the valence-band top of −3.54 eV at a charge of +2, −1.94 eV at +1, 1.44 eV at 0, 5.41 eV at −1, 10.43 eV at −2 and 16.02 eV at −3, though perhaps on another site. So a stable charge or a level may be missing or wrong here.", "In the study in r²SCAN, the last electron at a charge of −2 is bound hardly more deeply, if at all, than one that traps itself in the perfect crystal, which gains 0.18 eV with its self-interaction avoided. So it may belong or pass to the host, and that charge may not be stable. HSE06 often makes so wide a gap too narrow, by a few tenths of an eV or, in the widest, by over 2 eV, so levels may lie further from one edge or both than is given, and one just inside the true gap may be missed."]}, "run_times": {"this_property": ["Our DFT code, r²SCAN single point (8 atoms, 96 k-points): 5 s on 4 vCPUs (AMD EPYC).", "Our DFT code, HSE06 single point with band energies (8 atoms, 72 k-points, bands at 6 k-points): 33 s on 16 vCPUs (AMD EPYC).", "Our DFT code, r²SCAN single point with band energies (8 atoms, 225 k-points, bands at 4 k-points): 9 s on 4 vCPUs (AMD EPYC).", "Our DFT code, r²SCAN DFPT Γ-point phonons, permittivity and Born charges with their ground state (8 atoms, 96 k-points, further k-points of its own for the field's response): 12 s on 16 vCPUs (AMD EPYC).", "pydefect, finite-size charge corrections, 30 runs: 2 to 3 s each on 4 vCPUs, summing to 64 s.", "Its runs, timed or not, include those on the perfect crystal, and the semilocal search for the defect's structures."]}}